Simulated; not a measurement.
{"series": "Knocking atoms off chlorinated rutile TiO₂(110), with 2.6 terminal Cl and 2.6 bridging Cl per nm², along the normal", "what_changes": "the kicked atoms", "about": "These values are gathered from the members' own records, and the series may have further members that aren't given here. A pair of members is compared in the methods that have both. The methods disagree on it if two put it in opposite orders, each by more than any stated margin, and it's otherwise too close to tell if one is within that margin. Signs are counted likewise. A percentage is null where the mean size is within the margin. Agreement between methods doesn't show that they're right.", "quantities": [{"quantity": "the least kick that takes it off, in eV", "methods_and_checks": ["Molecular dynamics in r²SCAN in VASP, on few k-points, with each threshold found to within 3%. Where surfaces are compared, each has one site, chosen for its few bonds to the host, and beside a foreign atom if any is. It needn't be the easiest site. A group's atoms all get the same velocity, and the threshold for a recoil of just one of them could be quite different. A sample was searched again in other functionals. Three thresholds in r²SCAN were checked against electron-beam damage. A threshold's largest part is the energy to free an atom, which was checked by 24 elements' cohesive energies, without zero-point or spin–orbit terms. In r²SCAN those are a mean of 0.36 eV (6%) off, and the differences between elements 0.51 eV (25%), of which 94% have the right sign. The three thresholds meet the marks that were set beforehand, and those differences miss theirs, of 20%. Neither check has a surface of this sort, so it's unchecked."], "members": [{"member": "Cl from atom 128, with 1 bond to Ti", "r²SCAN": 4.54}, {"member": "O from atom 122, with 2 bonds to Ti", "r²SCAN": 8.29}, {"member": "TiCl from atom 98, with 5 bonds to O", "r²SCAN": 22.7}]}, {"quantity": "the frozen removal energy, in eV", "methods_and_checks": ["In VASP, on few k-points. The energy to take the kicked atoms far away with every atom frozen, theirs and the slab's, as single points on the r²SCAN structure. The slab and the free atoms are each neutral, and each the lowest that a few starting spins led to. The other methods start from r²SCAN's electronic states, and only rVV10 has long-range dispersion. Nothing relaxes, so it's more than a desorption energy. It can't be measured."], "members": [{"member": "Cl from atom 128, with 1 bond to Ti", "r²SCAN": 4.14, "r²SCAN+rVV10": 4.29, "PBEsol": 4.28, "RPBE": 3.75, "HSE06": 3.73}, {"member": "O from atom 122, with 2 bonds to Ti", "r²SCAN": 7.87, "r²SCAN+rVV10": 7.98, "PBEsol": 8.31, "RPBE": 7.29, "HSE06": 7.58}, {"member": "TiCl from atom 98, with 5 bonds to O", "r²SCAN": 16.45, "r²SCAN+rVV10": 16.85, "PBEsol": 16.45, "RPBE": 14.57, "HSE06": 16.32}], "agreement": {"margin": 0.1, "all methods": {"on_each_member's_sign": {"agree": 3, "disagree": 0}, "on_each_pair's_order": {"agree": 3, "disagree": 0}}, "r²SCAN+rVV10 against r²SCAN": {"on_each_member's_sign": {"agree": 3, "disagree": 0}, "on_each_pair's_order": {"agree": 3, "disagree": 0}, "mean_difference": 0.22, "mean_absolute_difference_as_percent_of_the_mean_size": 2.3, "mean_absolute_difference_in_changes_between_members_as_percent_of_their_mean_size": 2.4}, "PBEsol against r²SCAN": {"on_each_member's_sign": {"agree": 3, "disagree": 0}, "on_each_pair's_order": {"agree": 3, "disagree": 0}, "mean_difference": 0.193, "mean_absolute_difference_as_percent_of_the_mean_size": 2.0, "mean_absolute_difference_in_changes_between_members_as_percent_of_their_mean_size": 3.6}, "RPBE against r²SCAN": {"on_each_member's_sign": {"agree": 3, "disagree": 0}, "on_each_pair's_order": {"agree": 3, "disagree": 0}, "mean_difference": -0.95, "mean_absolute_difference_as_percent_of_the_mean_size": 10.0, "mean_absolute_difference_in_changes_between_members_as_percent_of_their_mean_size": 12.1}, "HSE06 against r²SCAN": {"on_each_member's_sign": {"agree": 3, "disagree": 0}, "on_each_pair's_order": {"agree": 3, "disagree": 0}, "mean_difference": -0.277, "mean_absolute_difference_as_percent_of_the_mean_size": 2.9, "mean_absolute_difference_in_changes_between_members_as_percent_of_their_mean_size": 2.3}}}]}